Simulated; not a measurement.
{"formula": "Sr3LaAs3", "space_group": "P2_13", "property": "Bader charges", "method": {"name": "r²SCAN+rVV10, with Bader's analysis of the density", "program": "our DFT code", "known_error": "In our tests on over 100 crystals, our DFT code's and VASP's mean charges of an element differed by 0.01 e in the median, and by about 0.3 e at most, in perchlorates, where our DFT code's match a calculation with all the electrons."}, "notes": ["A Bader charge is not an oxidation state: in a salt it's usually smaller, and in an alloy it also counts how the atoms share the space.", "Our own script averages the atoms' charges, and gives any maximum of the density on a bond between two like atoms of a non-metal or metalloid to those atoms.", "The remaining notes are on the crystal's structure and ground state.", "The gap in r²SCAN+rVV10 is typically 20 to 30% too narrow, by our tests."], "structure": {"cell": {"a": 9.37}, "sites": [["Sr", "4a", 0.0667, 0.0667, 0.0667], ["Sr", "4a", 0.5701, 0.5701, 0.5701], ["Sr", "4a", 0.8145, 0.8145, 0.8145], ["La", "4a", 0.314, 0.314, 0.314], ["As", "12b", 0.007, 0.2503, 0.3789]], "relaxed_in": "r²SCAN+rVV10", "starting_structure": "a calculated one from the Alexandria database"}, "values": {"mean_charges_e": {"Sr": 1.38, "La": 1.58, "As": -1.91}, "mean_basin_volumes_Å3": {"Sr": 20.1, "La": 24.6, "As": 40.3}}, "ground_state": {"method": "r²SCAN+rVV10", "program": "our DFT code", "energy_above_hull_meV_per_atom": 0, "magnetic_order": "none"}, "run_times": {"this_property": ["Our DFT code, r²SCAN+rVV10 single point with Bader charges (28 atoms, 54 k-points): 26 s on 16 vCPUs (AMD EPYC)."]}}